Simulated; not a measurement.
{"formula": "Rb2CuVS4", "space_group": "Fddd", "property": "the gap and the moments in a hybrid functional", "method": {"name": "a hybrid functional, starting from the crystal as relaxed in r²SCAN+rVV10", "program": "dft", "settings": {"hybrid": "B3LYP"}, "run_in": "B3LYP", "as_run": ["The DFT code calculated the crystal as relaxed in r²SCAN+rVV10, with no atom moved, in B3LYP, which has 20% exact exchange at every range, with parameters fitted to molecules."], "in_general": "Bands and any moments are made self-consistent in the hybrid from the ground state's magnetic order, with atoms held and without spin–orbit coupling. The less a crystal screens, the more exact exchange it needs. In our tests against 125 nonmagnetic solids' measured gaps, HSE06 was mostly nearer where PBE0 gave under 5 eV, which averaged 0.5 too wide. PBE0 was nearer above. Beyond 6.5 eV both fell short. The DFT code gives the levels and the moments, and our own scripts find the band edges among them."}, "notes": ["The DFT code calculated the crystal as relaxed in r²SCAN+rVV10, with no atom moved, in B3LYP, which has 20% exact exchange at every range, with parameters fitted to molecules."], "values": {"band_gap_by_B3LYP_in_eV": 2.69}, "structure": {"origin_choice": 2, "cell": {"a": 5.405, "b": 13.221, "c": 23.186}, "sites": [["Rb", "16g", 0.125, 0.125, 0.4462], ["Cu", "8a", 0.125, 0.125, 0.125], ["V", "8b", 0.125, 0.125, 0.625], ["S", "32h", 0.1073, 0.2801, 0.9286]], "relaxed_in": "r²SCAN+rVV10", "starting_structure": "a measured one from the Crystallography Open Database"}, "notes_on_the_results": {"notes": ["Band gap (B3LYP): 2.69 eV, indirect, from a point near k = (0.51, 0, 0.26) to a point near k = (0, 0, 0.5). The least direct gap is 2.96 eV, at a point near k = (0.47, 0, 0). r²SCAN+rVV10's own gap is 1.45 eV, and its least direct gap is 1.74 eV. Here k is in the reciprocal axes of the conventional cell."]}, "run_times": {"this_calculation": ["B3LYP single point with band energies (16 atoms, 40 k-points, bands at 3 k-points): 25 s on 32 vCPUs (AMD EPYC)."]}}